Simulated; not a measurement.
{"formula": "CaAg2Al5", "space_group": "Immm", "property": "relaxed structure and formation energy", "method": {"name": "r²SCAN", "program": "dft", "known_error": "On alloys and other crystals with few anions or none in our tests, it missed measured formation enthalpies by 0.05 eV per atom and volumes by 1.5% on average. Its competing phases and elements may have used any of our builds. Put on one zero, their energies agreed within 0.13 meV per atom in nine of ten, but about one magnetic run in fifty ended in another state."}, "notes": ["A learned potential took the relaxation's first steps, and DFT finished it. No distortion of lower symmetry was looked for, except any that an order of spins or orbitals brings, so the crystal may be unstable against one.", "The hull is built from a list of measured and predicted phases of these elements, in the same method. Most of those were relaxed by a learned potential and then loosely by DFT, which in a few left the potential's cell as it was.", "In our tests the cohesive energies of 22 transition metals missed by 0.4 eV per atom on average, and a compound carries its elements' errors in proportion.", "The states at the Fermi level are averaged over about 0.1 eV.", "A label such as Al1 counts that element's sites, in the structure's order.", "The formation energy is relative to fcc Ca, fcc Ag and fcc Al.", "Our list of phases has no other structure of this formula, so none was compared."], "values": {"formation_energy_eV_per_atom": -0.192, "energy_above_hull_meV_per_atom": 34, "cohesive_energy_eV_per_atom": 3.42, "band_gap_eV": 0.0, "states_at_fermi_level_per_eV_per_atom": 0.26, "unenhanced_sommerfeld_coefficient_mJ_per_K2_per_mol_of_atoms": 0.62, "density_g_per_cm3": 4.25, "volume_Å3_per_atom": 19.1, "magnetic_order": "none", "dimensions_of_bonding": 3, "is_polar": false, "nearest_neighbours_Å": {"Ag–Al": 2.56, "Ca–Ag": 3.17}, "neighbours": {"Ca": "4 Ag at 3.17 Å and 14 Al (8 at 3.43, 2 at 3.76 and 4 at 3.83 Å)", "Ag": "7 Al (1 at 2.56, 2 at 2.57 and 4 at 2.72 Å) and 2 Ca at 3.17 Å", "Al1": "2 Ag at 2.56 Å (180° apart), 8 Al at 2.85 Å and 2 Ca at 3.76 Å", "Al2": "3 Ag (1 at 2.57 and 2 at 2.72 Å), 6 Al at 2.78 to 3.12 Å and 2 Ca at 3.43 Å"}, "lowest_mixture_of_other_formulas": [{"formula": "CaAg2Al3", "space_group": "P6/mmm", "share_of_atoms": 0.75, "formation_energy_eV_per_atom": -0.302, "structure_is_from": "Alexandria"}, {"formula": "Al", "share_of_atoms": 0.25}], "energy_above_that_mixture_meV_per_atom": 34}, "structure": {"cell": {"a": 4.075, "b": 7.523, "c": 9.971}, "sites": [["Ca", "2a", 0, 0, 0], ["Ag", "4j", 0.5, 0, 0.2434], ["Al", "2d", 0.5, 0, 0.5], ["Al", "8l", 0, 0.185, 0.3576]], "relaxed_in": "r²SCAN", "before_relaxation": {"source": "a calculated one from the Open Quantum Materials Database", "space_group": "Immm", "cell": {"a": 4.064, "b": 7.594, "c": 10.002}, "sites": [["Ca", "2a", 0, 0, 0], ["Ag", "4j", 0.5, 0, 0.2399], ["Al", "2d", 0.5, 0, 0.5], ["Al", "8l", 0, 0.1854, 0.3587]]}}, "notes_on_the_results": {"notes": ["No moments survive from a start with parallel spins."]}, "run_times": {"relaxation_and_ground_state": ["The learned potential PET-MAD, first guess at the structure, which DFT may not use (8 atoms): 13 s on 4 vCPUs (Intel Xeon).", "r²SCAN single point, 4 runs (8 atoms): from 7 s (288 k-points, light settings) to 14 s (288 k-points, spin-polarised, light settings) on 4 vCPUs (AMD EPYC), summing to 44 s.", "r²SCAN relaxation, 2 runs (8 atoms): 7 s (288 k-points, 5 steps) and 11 s (576 k-points, 4 steps) on 16 vCPUs (AMD EPYC).", "r²SCAN single point with band energies (8 atoms, 288 k-points, bands at 244 k-points): 11 s on 16 vCPUs (AMD EPYC).", "Together these used 12 vCPU-minutes."]}}